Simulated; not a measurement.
{"material": "amorphous SiO₂/largely crystalline HfO₂ with an oxide layer of Nd, at 3.6×10¹⁴ cations/cm²", "family": "thinner and thicker dipole layers between amorphous silica and largely crystalline hafnia", "design": {"dopant": "Nd", "codopant": null, "share": 50, "cations": 4}, "added_cations_1e14_per_cm2": {"Nd": 3.63}, "method": "Learned potentials made this structure. NEP89 quenched the two films, and PET-MAD relaxed them, and then, with every mass set to 25 u, melted the middle of the stack at 5000 K, held it at 3200 K for 4.5 ps, cooled it to 1400 K in 9 ps and then to 100 K, and relaxed it. r²SCAN in our DFT code at 500 eV (PAW, Γ point, dipole correction) then relaxed it for up to 12 steps, towards 0.12 eV/Å. Atoms tagged 0 stayed where the potentials put them, and those tagged 2 moved as one body. The undoped stacks' and crystalline oxides' values were calculated beforehand in our DFT code, with the same PAW files. A threshold shift is the vacuum step of a blank, which is the same stack with a layer of HfO₂, less this stack's. The learned potential is poor for open 4f shells, so it melted La in place of Nd, and only the DFT relaxation tells the two apart. There Nd is trivalent, with its 4f electrons held in the core, so their levels are left out of the gap. The blank's layer has as many cations as this one. What HSE06 adds to the blank is taken from a blank with eight. No cell was tested for whether bonds still join the silica to the hafnia.", "check_against_measurements": "At this dose the method failed its check. With La, Al and Y, mean shifts from the blank were 0.165 V off, where predicting no shift gives 0.166, though the three came out in the measured order. From the stack with no layer, which wasn't the check's zero, they were 0.05 V off. The measured values were interpolated or scaled from other doses, and the other elements and quantities are unchecked at this one. No measured shift was compared for Nd.", "limits": "There is no silicon channel, gate metal or fixed charge, and the layer was put at the interface by hand. The potentials have no explicit long-range electrostatics. PET-MAD's energies favour large dipoles more than r²SCAN's do, so it probably exaggerates differences between layers. The slab's free faces can set its gap. The melt's height is fixed by an assumed volume for each oxide, which the added thickness mostly repeats.", "note": "This is one small glass. Its step scatters from glass to glass by 0.6 to 1.2 V, depending on the layer, so only the mean of many is a prediction. A state's shares are as our DFT code divides it among the atoms, and another division would give other shares.", "caution": "Some of these results are doubtful; see the notes after them.", "zero_of_the_shifts": "The blank only adds HfO₂ to HfO₂, which should shift nothing, yet its vacuum step lies 0.21 ± 0.05 V from that of the stack with no layer, for an unknown cause. So the zero of these shifts is unsure by about that much, and those from the blank were mostly more negative than the measured ones.", "threshold_shift_of_all_cells_V": {"mean": -0.3, "standard_error": 0.073, "cells": 127, "mean_from_the_stack_with_no_layer": -0.086}, "r2SCAN": {"vacuum_step_hafnia_less_silica_eV": -0.618, "slab_gap_eV": 4.154, "highest_filled_state_shares": {"O": 0.96, "Si": 0.0, "Hf": 0.04, "Nd": 0.0}, "lowest_empty_state_shares": {"O": 0.52, "Si": 0.03, "Hf": 0.35, "Nd": 0.1}, "threshold_shift_V": -1.22, "largest_force_left_eV_per_angstrom": 0.102, "dopants": {"Nd": {"effective_coordination_number": 4.99, "oxygen_bond_angstrom": 2.345, "share_of_its_oxygens_on_Si": 0.47, "share_of_its_oxygens_on_Hf": 0.65}}, "Si_O_Si_bridges": 44, "oxygens_on_one_Si": 8, "O_O_bonds": 0}, "structure_from_the_learned_potentials": {"cell_angstrom": [10.5, 10.5, 28.0], "elements": "O Si Si O O Si Si O O Si O O O O O O Si Si O O O O O Si O O O O O Si O O Si Si Si O O O O O Si O Si O O Si O Si O O O O O O Si Si Si O Si O Si O O O O O Si Si Si O O O O O O O Hf O O Hf Hf O Hf O Hf O O Hf O O O Hf O O Hf O Hf O O Hf O O O O Hf O O O Hf Hf O O O Hf O Hf O Hf O O O Hf O Hf O Hf O O O Hf O O Hf O O Hf O Hf O O O Hf O O O Nd O O Nd Nd Nd O O O", "tags": "0111011010010010000011001111000001011000110100110100011000110100110110001221211212112121121222211112112222122112222121112112211212111221221121221111111111", "positions_angstrom": [[3.617, 1.126, 7.392], [1.968, 10.411, 13.384], [8.196, 0.774, 12.095], [8.583, 1.054, 10.542], [2.63, 7.328, 5.566], [7.069, 5.361, 11.554], [1.483, 1.658, 10.793], [6.095, 4.151, 5.803], [6.907, 6.151, 12.931], [1.507, 3.139, 6.188], [9.418, 0.23, 6.02], [1.881, 8.227, 9.981], [2.141, 4.634, 5.95], [0.182, 6.115, 6.012], [6.002, 2.626, 10.081], [10.441, 2.784, 5.856], [6.279, 2.517, 5.993], [1.749, 6.162, 6.342], [7.219, 9.412, 6.871], [8.988, 1.961, 7.942], [1.555, 0.521, 11.956], [0.658, 10.13, 14.359], [2.459, 2.173, 5.292], [8.832, 9.543, 6.972], [6.771, 3.849, 12.108], [4.467, 7.099, 13.781], [8.736, 7.629, 10.885], [0.364, 6.141, 10.808], [9.32, 8.074, 6.576], [2.61, 7.685, 8.661], [4.846, 8.746, 6.333], [6.202, 2.205, 7.592], [6.778, 5.261, 6.793], [9.268, 8.325, 12.278], [9.443, 6.507, 6.948], [0.438, 1.144, 9.653], [6.626, 1.187, 12.211], [1.699, 2.822, 7.783], [9.465, 6.393, 8.579], [7.808, 2.2, 5.541], [1.27, 7.419, 11.229], [4.661, 8.113, 11.292], [3.26, 8.761, 6.109], [8.472, 5.114, 10.761], [5.09, 1.649, 5.276], [9.194, 1.832, 6.318], [2.863, 1.693, 9.914], [3.666, 7.782, 12.591], [9.324, 9.931, 8.471], [6.027, 6.061, 10.488], [3.969, 6.852, 8.975], [2.619, 8.9, 7.587], [6.53, 4.688, 8.293], [0.364, 8.488, 12.038], [5.853, 2.531, 11.679], [3.077, 2.262, 8.42], [6.088, 8.315, 7.239], [6.265, 6.781, 6.748], [9.372, 6.306, 10.169], [1.103, 3.041, 11.495], [3.602, 1.123, 5.762], [4.513, 2.795, 12.46], [8.343, 5.433, 6.449], [1.749, 6.509, 7.949], [9.015, 1.4, 13.347], [9.022, 7.593, 13.678], [5.746, 3.326, 8.67], [9.439, 0.925, 9.154], [5.208, 7.346, 9.933], [5.972, 8.356, 8.871], [3.092, 10.142, 5.259], [4.138, 3.494, 8.52], [5.266, 0.65, 17.594], [0.305, 7.97, 20.718], [0.353, 9.721, 22.672], [2.777, 1.267, 16.999], [1.719, 9.719, 21.197], [2.917, 9.113, 13.105], [7.201, 4.467, 17.108], [6.968, 2.712, 21.216], [6.109, 6.382, 17.44], [5.557, 0.967, 20.727], [8.672, 4.707, 18.587], [7.276, 6.116, 19.101], [9.56, 4.464, 22.308], [2.517, 7.584, 16.856], [8.412, 9.717, 22.738], [3.232, 4.527, 18.818], [0.89, 6.081, 14.904], [8.079, 4.462, 20.929], [8.504, 9.68, 15.676], [6.968, 6.214, 21.216], [3.155, 9.717, 22.732], [8.414, 6.217, 22.738], [1.719, 2.718, 21.195], [5.597, 9.945, 15.287], [2.675, 5.853, 15.791], [0.286, 2.547, 15.352], [7.778, 1.317, 16.903], [6.971, 9.714, 21.211], [2.846, 9.756, 19.073], [4.521, 6.031, 18.673], [5.598, 2.713, 22.688], [5.552, 4.462, 20.729], [1.718, 6.219, 21.197], [2.834, 7.97, 20.913], [2.191, 4.336, 17.069], [8.082, 7.964, 20.924], [9.558, 7.966, 22.308], [6.29, 2.679, 17.369], [2.1, 6.224, 19.164], [5.554, 7.958, 20.729], [8.413, 2.712, 22.741], [9.56, 0.966, 22.306], [5.599, 6.211, 22.688], [3.395, 7.83, 18.606], [0.302, 4.468, 20.716], [3.666, 1.09, 18.834], [10.373, 0.71, 17.284], [5.341, 2.554, 15.551], [0.355, 2.719, 22.673], [1.022, 2.467, 17.215], [7.456, 2.661, 19.11], [4.301, 4.467, 22.31], [5.597, 9.715, 22.679], [9.694, 0.715, 15.173], [7.722, 9.947, 18.824], [2.836, 0.967, 20.912], [5.301, 8.319, 17.799], [4.301, 7.966, 22.31], [4.638, 3.018, 18.49], [7.233, 7.616, 16.255], [6.777, 9.641, 17.039], [2.832, 4.471, 20.914], [0.354, 6.217, 22.674], [4.275, 0.907, 15.592], [0.307, 0.972, 20.716], [4.302, 0.966, 22.308], [2.93, 4.504, 14.267], [4.774, 5.624, 16.078], [8.085, 0.965, 20.921], [8.852, 1.145, 18.65], [3.156, 2.718, 22.724], [3.156, 6.22, 22.729], [9.918, 3.019, 18.338], [5.171, 4.49, 13.995], [8.285, 9.64, 12.359], [2.149, 2.615, 19.11], [0.932, 4.038, 13.452], [6.67, 8.216, 14.005], [9.952, 7.513, 15.958], [2.477, 6.772, 12.083], [9.656, 5.916, 17.503], [2.913, 0.936, 14.197]]}, "structure_after_r2SCAN": {"cell_angstrom": [10.5, 10.5, 28.0], "elements": "O Si Si O O Si Si O O Si O O O O O O Si Si O O O O O Si O O O O O Si O O Si Si Si O O O O O Si O Si O O Si O Si O O O O O O Si Si Si O Si O Si O O O O O Si Si Si O O O O O O O Hf O O Hf Hf O Hf O Hf O O Hf O O O Hf O O Hf O Hf O O Hf O O O O Hf O O O Hf Hf O O O Hf O Hf O Hf O O O Hf O Hf O Hf O O O Hf O O Hf O O Hf O Hf O O O Hf O O O Nd O O Nd Nd Nd O O O", "tags": "0111011010010010000011001111000001011000110100110100011000110100110110001221211212112121121222211112112222122112222121112112211212111221221121221111111111", "positions_angstrom": [[3.617, 1.126, 7.392], [2.029, 10.57, 13.342], [8.234, 0.925, 12.035], [8.544, 1.151, 10.466], [2.63, 7.328, 5.566], [7.076, 5.462, 11.522], [1.467, 1.788, 10.764], [6.095, 4.151, 5.803], [6.837, 6.33, 12.839], [1.507, 3.139, 6.188], [9.418, 0.23, 6.02], [1.875, 8.306, 9.934], [2.141, 4.634, 5.95], [0.182, 6.115, 6.012], [5.974, 2.705, 10.122], [10.441, 2.784, 5.856], [6.279, 2.517, 5.993], [1.749, 6.162, 6.342], [7.219, 9.412, 6.871], [8.988, 1.961, 7.942], [1.496, 0.728, 11.982], [0.768, 10.306, 14.356], [2.459, 2.173, 5.292], [8.832, 9.543, 6.972], [6.792, 3.972, 12.109], [4.397, 7.319, 13.814], [8.751, 7.769, 10.766], [0.367, 6.256, 10.856], [9.32, 8.074, 6.576], [2.61, 7.685, 8.661], [4.846, 8.746, 6.333], [6.202, 2.205, 7.592], [6.778, 5.261, 6.793], [9.271, 8.488, 12.143], [9.443, 6.507, 6.948], [0.437, 1.171, 9.652], [6.669, 1.301, 12.223], [1.699, 2.822, 7.783], [9.465, 6.393, 8.579], [7.808, 2.2, 5.541], [1.282, 7.553, 11.216], [4.747, 8.158, 11.283], [3.26, 8.761, 6.109], [8.504, 5.225, 10.796], [5.09, 1.649, 5.276], [9.194, 1.832, 6.318], [2.866, 1.707, 9.912], [3.669, 7.922, 12.515], [9.324, 9.931, 8.471], [6.027, 6.062, 10.42], [3.969, 6.852, 8.975], [2.619, 8.9, 7.587], [6.53, 4.688, 8.293], [0.368, 8.654, 11.962], [5.876, 2.634, 11.728], [3.077, 2.262, 8.42], [6.088, 8.315, 7.239], [6.265, 6.781, 6.748], [9.394, 6.396, 10.162], [1.13, 3.233, 11.33], [3.602, 1.123, 5.762], [4.587, 2.868, 12.6], [8.343, 5.433, 6.449], [1.749, 6.509, 7.949], [9.119, 1.587, 13.197], [8.989, 7.744, 13.521], [5.746, 3.326, 8.67], [9.451, 0.936, 9.138], [5.213, 7.357, 9.912], [5.972, 8.356, 8.871], [3.092, 10.142, 5.259], [4.138, 3.494, 8.52], [5.669, 1.182, 17.18], [0.789, 8.589, 20.299], [0.838, 10.34, 22.254], [3.212, 1.9, 16.592], [2.204, 10.339, 20.779], [2.872, 9.242, 12.883], [7.561, 5.017, 16.741], [7.453, 3.332, 20.798], [6.373, 6.805, 17.208], [6.041, 1.587, 20.309], [9.084, 5.258, 18.196], [7.71, 6.709, 18.697], [10.044, 5.083, 21.89], [2.845, 8.129, 16.436], [8.896, 10.336, 22.319], [3.621, 5.14, 18.294], [1.1, 6.61, 14.477], [8.564, 5.082, 20.511], [8.8, 10.054, 15.577], [7.452, 6.833, 20.797], [3.639, 10.337, 22.314], [8.898, 6.836, 22.319], [2.203, 3.338, 20.776], [5.927, 10.348, 14.952], [2.865, 6.433, 15.353], [0.557, 2.988, 14.983], [8.304, 1.937, 16.477], [7.456, 10.334, 20.793], [3.206, 10.371, 18.654], [4.886, 6.695, 18.552], [6.082, 3.332, 22.27], [6.037, 5.082, 20.311], [2.202, 6.839, 20.779], [3.319, 8.589, 20.495], [2.372, 4.912, 16.686], [8.567, 8.584, 20.506], [10.043, 8.585, 21.889], [6.712, 3.21, 16.998], [2.453, 6.799, 18.723], [6.038, 8.578, 20.31], [8.897, 3.332, 22.323], [10.045, 1.586, 21.888], [6.083, 6.83, 22.27], [3.689, 8.418, 18.208], [0.787, 5.087, 20.298], [4.075, 1.7, 18.428], [10.798, 1.228, 17.02], [5.805, 2.988, 15.188], [0.84, 3.338, 22.255], [1.419, 3.035, 16.822], [7.882, 3.232, 18.706], [4.786, 5.086, 21.891], [6.082, 10.334, 22.26], [9.868, 1.178, 15.066], [8.031, 10.569, 18.483], [3.321, 1.586, 20.493], [5.585, 8.822, 17.431], [4.786, 8.585, 21.891], [5.065, 3.59, 18.107], [7.412, 8.003, 15.917], [7.052, 10.074, 16.756], [3.317, 5.091, 20.495], [0.839, 6.836, 22.256], [4.656, 1.364, 15.182], [0.792, 1.592, 20.297], [4.787, 1.585, 21.89], [3.06, 4.841, 14.015], [4.889, 5.826, 16.079], [8.57, 1.585, 20.503], [9.289, 1.713, 18.322], [3.64, 3.337, 22.306], [3.64, 6.839, 22.311], [10.324, 3.574, 17.963], [5.257, 4.775, 13.899], [8.283, 9.784, 12.268], [2.577, 3.227, 18.692], [1.078, 4.462, 13.2], [6.721, 8.456, 13.83], [10.154, 8.033, 15.571], [2.53, 6.87, 11.984], [10.062, 6.456, 17.134], [3.13, 0.978, 14.051]]}, "notes_on_the_results": {"known_limit": "Where our DFT code holds a lanthanide's 4f shell in the core, it uses pslibrary's PAW files with an added f projector. That projector was set by agreement with VASP, so a repeat in VASP isn't wholly independent. "}, "run_times": ["melt and quench of 2 cells with the learned potential PET-MAD, 64 runs (154 atoms): 2,499 to 5,071 s each on 4 vCPUs (AMD EPYC, Intel Xeon).", "r²SCAN relaxation in our DFT code, 127 runs (154 atoms): 107 to 627 s each on 16 vCPUs (AMD EPYC, Intel Xeon).", "HSE06 single point in our DFT code, 4 runs (154 atoms): 523 to 857 s each on 16 vCPUs (AMD EPYC, Intel Xeon)."]}